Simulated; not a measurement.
{"formula": "CrNpOSe2", "space_group": "C2/m", "property": "relaxed structure and formation energy", "method": {"name": "r²SCAN", "program": "dft", "known_error": "On compounds of Pa to Cm in our tests, with or without rVV10, it missed over 50 measured formation enthalpies by 0.07 to 0.08 eV per atom and 147 volumes by 2.2% on average."}, "notes": ["The values with spin–orbit coupling rest on a further run, with no atom moved and the spins started along c. All the others leave it out. With Pa to Cm we haven't tested the coupling's effect on the formation energy against measurement, and it can differ much between functionals and between programs.", "The hull is built from a list of measured and predicted phases of these elements, in the same method. Most of those were relaxed by a learned potential and then loosely by DFT, which in a few left the potential's cell as it was.", "In our tests the cohesive energies of 22 transition metals missed by 0.4 eV per atom on average, and a compound carries its elements' errors in proportion.", "In our tests the cohesive energies of Th to Cm missed by up to 1 eV per atom.", "A label such as Cr1 counts that element's sites, in the structure's order.", "Our list of phases has no other structure of this formula, so none was compared.", "A partly filled 5f shell has several states in r²SCAN, and a calculation can end in one that is up to 0.1 eV per atom above the lowest, with another gap and another ranking of the magnetic orders.", "The moments on neptunium are the spins alone, without the orbital moment, which opposes the spin and is usually as large or larger. The real moments on neptunium, and their order, may be quite different, or they may vanish.", "Neptunium has no stable isotope, so this crystal is radioactive.", "Without a U, r²SCAN can turn an insulating sulfide or selenide with moments into a metal, as r²SCAN did GaV₄S₈ in our tests, though most such metals had no gap in HSE06 either.", "r²SCAN can give a metal moments that are too large, or that the real one lacks, and can choose the wrong order."], "caution": "Some of these results are doubtful; see the notes after them.", "values": {"formation_energy_eV_per_atom": -1.99, "energy_above_hull_meV_per_atom": 0, "cohesive_energy_eV_per_atom": 5.14, "band_gap_eV": 0.0, "states_at_fermi_level_per_eV_per_atom": 0.24, "unenhanced_sommerfeld_coefficient_mJ_per_K2_per_mol_of_atoms": 0.56, "density_g_per_cm3": 8.35, "volume_Å3_per_atom": 18.41, "magnetic_order": "ferromagnetic", "kind_of_order_is_decided_in_this_method": false, "net_moment_μB_per_formula_unit": 7.0, "formation_energy_with_spin_orbit_eV_per_atom": -1.952, "band_gap_with_spin_orbit_eV": 0.0, "states_at_fermi_level_with_spin_orbit_per_eV_per_atom": 0.32, "dimensions_of_bonding": 3, "is_polar": false, "nearest_neighbours_Å": {"Cr–O": 2.01, "Np–O": 2.35, "Cr–Se": 2.54}, "neighbours": {"Cr1": "6 Se at 2.54 Å [CrSe₆ octahedron, angles 82 to 98°]", "Cr2": "2 O at 2.01 Å (180° apart) and 4 Se at 2.59 Å [CrO₂Se₄ octahedron, angles 84 to 96°]", "Np": "3 O (2 at 2.35 and 1 at 2.42 Å) and 6 Se (2 at 3.09, 2 at 3.19 and 2 at 3.26 Å) [1 more Se at 3.89 Å]", "O": "1 Cr at 2.01 Å and 3 Np (2 at 2.35 and 1 at 2.42 Å)", "Se1": "3 Cr (1 at 2.54 and 2 at 2.59 Å) and 3 Np (1 at 3.19 and 2 at 3.26 Å)", "Se2": "2 Cr at 2.54 Å (98° apart) and 3 Np (2 at 3.09 and 1 at 3.19 Å)"}, "shortest_distances_of_other_pairs_Å": {"Cr–Np": 3.56, "Np–Np": 3.8, "Cr–Cr": 3.84}, "lowest_mixture_of_other_formulas": [{"formula": "Cr3Se4", "space_group": "C2/m", "share_of_atoms": 0.467, "formation_energy_eV_per_atom": -0.826, "structure_is_from": "the Materials Project"}, {"formula": "NpO2", "space_group": "Fm-3m", "share_of_atoms": 0.2, "formation_energy_eV_per_atom": -3.689, "structure_is_from": "the Materials Project"}, {"formula": "Np2Se3", "space_group": "Pnma", "share_of_atoms": 0.167, "formation_energy_eV_per_atom": -1.964, "structure_is_by_analogy": true}, {"formula": "Np2O2Se", "space_group": "P-3m1", "share_of_atoms": 0.167, "formation_energy_eV_per_atom": -3.071, "structure_is_by_analogy": true}], "energy_above_that_mixture_meV_per_atom": -27}, "structure": {"cell": {"a": 11.642, "b": 3.837, "c": 8.242, "beta": 90.84}, "sites": [["Cr", "2a", 0, 0, 0], ["Cr", "2d", 0, 0.5, 0.5], ["Np", "4i", 0.2255, 0, 0.3033], ["O", "4i", 0.3329, 0, 0.5566], ["Se", "4i", 0.0483, 0, 0.7001], ["Se", "4i", 0.3581, 0, 0.9676]], "relaxed_in": "r²SCAN", "before_relaxation": {"source": "a calculated one from the Open Quantum Materials Database", "space_group": "C2/m", "cell": {"a": 11.73, "b": 3.894, "c": 8.389, "beta": 90.1}, "sites": [["Cr", "2a", 0, 0, 0], ["Cr", "2d", 0, 0.5, 0.5], ["Np", "4i", 0.2285, 0, 0.3064], ["O", "4i", 0.332, 0, 0.5594], ["Se", "4i", 0.0468, 0, 0.7], ["Se", "4i", 0.3584, 0, 0.9723]]}}, "notes_on_the_results": {"notes": ["DFT reaches this structure both by itself and after a learned potential has taken the relaxation's first steps. No distortion of lower symmetry was looked for, except any that an order of spins or orbitals brings, so the crystal may be unstable against one.", "The states at the Fermi level are averaged over about 0.1 eV. Its bands overlap so little that this average may be what gives it most of them, so they and the Sommerfeld coefficient are only rough.", "Through its 6 Se, Cr1 shares faces with 2 Np, edges with 2 Cr and 4 Np, and corners with 4 Cr (Cr–Se–Cr 125°) and 4 Np. Through its 2 O and 4 Se, Cr2 shares faces with 2 Np, edges with 2 Cr and 4 Np, and corners with 4 Cr (Cr–Se–Cr 125°) and 4 Np. Through its 3 O and 6 Se, Np shares faces with 2 Cr and 2 Np, edges with 4 Cr and 4 Np, and corners with 4 Cr and 4 Np.", "The formation energy is relative to antiferromagnetic bcc Cr, α-Np, O₂ molecules and trigonal Se.", "The relaxed crystal is itself among the listed phases, one from OQMD.", "The magnetic order is undecided, since the lowest states are too close to rank with confidence.", "Any gap is under 0.05 eV, as the valence and conduction bands touch or nearly do. r²SCAN puts the filled 5f levels of neptunium too high and the empty ones too low, which can close a gap, and then makes its magnetic order unreliable.", "With spin–orbit coupling it has no gap, as the valence and conduction bands, of both spins together, overlap by at least 0.02 eV. Without it there is none, as they overlap by at least 0.02 eV. The two overlaps come from different k-points, so a change in them needn't all be the coupling's."]}, "run_times": {"relaxation_and_ground_state": ["The learned potential PET-OMat, first guess at the structure, which DFT may not use (10 atoms): 9 s on 4 vCPUs (AMD EPYC).", "r²SCAN single point, 2 runs (10 atoms, 48 k-points, spin-polarised): 47 to 52 s each on 4 vCPUs.", "r²SCAN single point, 37 runs (spin-polarised): from 16 s (10 atoms, 240 k-points, light settings) to 15 min (20 atoms, 120 k-points, light settings) on 16 vCPUs, summing to 62 min.", "r²SCAN relaxation, 8 runs (spin-polarised): from 83 s (10 atoms, 96 k-points, 7 steps) to 4.7 min (20 atoms, 120 k-points, 7 steps) on 16 vCPUs, summing to 18 min.", "r²SCAN single point, with its SCF unconverged, 2 runs (20 atoms, 120 k-points, spin-polarised, light settings): 5.6 to 6.5 min each on 16 vCPUs (Intel Xeon).", "r²SCAN single point with band energies, 4 runs (10 atoms, 540 k-points, spin-polarised): from 62 s (bands at 14 k-points) to 1.7 min (bands at 15 k-points) on 16 vCPUs, summing to 5.2 min.", "r²SCAN single point with density of states (10 atoms, 96 k-points, 768-point k-mesh for the density of states, spin-polarised): 39 s on 16 vCPUs (Intel Xeon).", "r²SCAN+SOC single point with density of states (10 atoms, 96 k-points, 768-point k-mesh for the density of states): 5.9 min on 16 vCPUs (Intel Xeon).", "r²SCAN+SOC single point with band energies (10 atoms, 96 k-points, bands at 18 k-points): 3.0 min on 16 vCPUs (Intel Xeon).", "Together these used 29 vCPU-hours."]}}